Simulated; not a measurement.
{"formula": "Ta2VRh5", "space_group": "Pbam", "property": "electric field gradients and quadrupole couplings", "method": {"name": "r²SCAN", "program": "dft", "known_error": "In our tests on 74 crystals, none a known magnet or with a U, 83 quadrupole couplings lay typically 10% from the measured ones, but small ones can be far off, and in four salts with nearly degenerate d orbitals Fe's Mössbauer splittings were mostly 1.6 to 3 times too large."}, "notes": ["The gradients are for atoms at rest. Vzz is the tensor's principal value of largest size. A coupling is the size of eQVzz/h, for the isotope's tabulated quadrupole moment Q (Stone, IAEA, INDC(NDS)-0833, 2021). A site's number counts its element's sites in the structure's order.", "Spin–orbit coupling is left out, which can move the gradients at and beside Ta. In our tests it moved some heavy elements' by next to nothing, and Bi's in Bi₂Se₃ by over half.", "The gradients are those of the magnetic state, whose order, uneven filling of the orbitals or slight distortion can give a site a gradient or an asymmetry that the structure's symmetry forbids. Where it makes a site's atoms differ, the largest is given. An NQR line leaves out the hyperfine field of that order, which would split it.", "The remaining notes are on the crystal's structure and ground state.", "r²SCAN can give a metal moments that are too large, or that the real one lacks, and can choose the wrong order."], "caution": "Some of these results are doubtful; see the notes after them.", "values": {"sites": {"Ta": {"Vzz_1e21_V_per_m2": -2.63, "asymmetry": 0.15, "isotope": "181Ta", "quadrupole_coupling_size_MHz": 202, "highest_NQR_line_MHz": 43.1}, "V": {"Vzz_1e21_V_per_m2": 3.07, "asymmetry": 0.31, "Vzz_axis": "at 49° to its shortest bond (to Rh)", "isotope": "51V", "quadrupole_coupling_size_MHz": 3.86, "highest_NQR_line_MHz": 0.818}, "Rh1": {"Vzz_1e21_V_per_m2": -4.16, "asymmetry": 0.94}, "Rh2": {"Vzz_1e21_V_per_m2": -2.76, "asymmetry": 0.64}, "Rh3": {"Vzz_1e21_V_per_m2": -4.22, "asymmetry": 0.42}}}, "structure": {"cell": {"a": 5.478, "b": 10.918, "c": 3.909}, "sites": [["Ta", "4g", 0.2126, 0.365, 0], ["V", "2b", 0, 0, 0.5], ["Rh", "2d", 0, 0.5, 0.5], ["Rh", "4g", 0.2219, 0.116, 0], ["Rh", "4h", 0.0347, 0.7539, 0.5]], "relaxed_in": "r²SCAN", "starting_structure": "a calculated one from the Alexandria database"}, "ground_state": {"method": "r²SCAN", "program": "dft", "energy_above_hull_meV_per_atom": 13, "magnetic_order": "antiferromagnetic"}, "notes_on_the_results": {"notes": ["By Löwdin's projections, V's d orbitals hold 3.75 electrons, and dxy + dx²−y² − (dxz + dyz)/2 − dz² is +0.26, with z along the axis of Vzz. These counts move charge from anions to cations, so they compare only between sites with like neighbours, and to about 0.03 electron. A positive imbalance makes Vzz more positive, but uneven p orbitals, which aren't counted, often outweigh it.", "At Ta, Rh1, Rh2 and Rh3, a coarser mesh of k-points may change the gradient by up to a quarter, or by 0.04 × 10²¹ V/m² where it is small.", "Where the asymmetry is near 1, Vzz's sign and axis say little."]}, "run_times": {"this_property": ["r²SCAN single point with electric field gradients, 2 runs (32 atoms, spin-polarised): 51 s (108 k-points) and 2.6 min (210 k-points) on 16 vCPUs.", "r²SCAN single point (32 atoms, 240 k-points, spin-polarised): 1.8 min on 16 vCPUs (AMD EPYC).", "Together these used 85 vCPU-minutes."]}}